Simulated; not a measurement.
{"film": "amorphous SiO₂ of low density", "guest": "Ti", "charge": "+1", "method": "Plane-wave PAW DFT in our DFT code, at Γ, in fixed periodic cells with one added atom of the guest. Many starts were proposed by a learned potential, and r²SCAN found every structure here, with a cutoff of 330 eV, coarse grids and a held total spin. Energies are single points at those structures, with a free spin and the program's search for lower electronic states, in r²SCAN, r²SCAN+rVV10 and PBEsol at 570 eV, and in HSE06 and DD-PBE0 at 510 eV. (The cutoffs are smooth, and the program's warnings quote their upper ends, 10% higher.) Another method may prefer another site, spin or path than r²SCAN's. DD-PBE0 is PBE0 with 1/ε∞ of exact exchange, here 0.51. A full shell with a wide gap was tested for a magnetic state only in r²SCAN. There is no spin–orbit coupling, and no thermal or zero-point term. A cell's highest filled and lowest empty Kohn–Sham levels are given where they lie at the guest, shifted for its images, which can put them outside the gap.", "cells": "The film is modelled by 5 periodic cells, with no surface, which were chosen from 12 for a low energy and a wide gap. Each was built from chosen groups, with no dangling bond, by Wooten, Winer and Weaire's bond switching on our own rough springs, at a chosen 1.8 g/cm³, so its chemistry is assumed, and a deposited film has more defects. The learned potential PET-MAD-S 1.6 then relaxed each, with or without a brief anneal, and kept whichever of 60 or more local disturbances lowered it, and r²SCAN+rVV10 relaxed it to zero stress. This record uses 2 of them.", "check_against_measurements": "This film and charge haven't been checked. In the method's main check, which it missed, singly charged ions' barriers in SiO₂ and As₂Se₃ were about a quarter too low. Six looser comparisons were from 56% too low to 31% too high, and four disputed or doubtful measurements were missed by factors of 2 to 9.", "known_errors": "Cells' barriers scatter by a median 21% of their mean. A missed chain leaves a barrier too high, and a missed site too low. Searched twice as hard from another seed, 11 barriers under 2.8 eV moved by a mean of 7% (37% at worst). Higher ones are usually too high: 11 moved by a mean of 12% (39% at worst), mostly downwards. The RPA, at r²SCAN's structures, differed from 113 full shells' barriers by a mean of 4%, and VASP's r²SCAN from 14 barriers by 1%. In cells four times as large, 9 barriers at charge +1 moved by a mean of 1.4%, and 3 other saddles weren't found again. Real films have rarer and deeper traps, and other defects, than a few small cells do.", "film_alone": {"atoms_in_a_cell": {"Si": 36, "O": 72}, "density_g_per_cm3": 1.97, "r²SCAN_permittivity_at_Γ_as_a_median_of_three_cells": {"static": 3.31, "optical": 1.98}, "gap_at_Γ_eV": {"r²SCAN": 6.48, "r²SCAN+rVV10": 6.36, "PBEsol": 5.73, "HSE06": 7.53, "DD-PBE0": 10.99}}, "definitions": "A cell's barrier is the highest top on the lowest chain of hops found that takes the guest from its lowest site to a site at least 10 Å away, and counts from the lowest site. The search, in r²SCAN, pulled the guest from the low sites in many directions, ran elastic bands between some of them, converged the saddles that mattered, and relaxed to both sides of each. The other methods were run only at the first site and r²SCAN's one or two highest tops, so they can miss their own highest. It's that atom's own barrier, with no field and no other defect. The charge is the whole cell's, and the barrier has no correction for its images. The film's strain energy is that of its atoms as they stand, with the guest taken away, over the untouched film. Its lasting change compares the last site with the first, each emptied and relaxed. Two of the film's atoms count as bonded up to 0.33 Å over their covalent radii's sum, unless both are Si, Ge, B or P and they share two or more N, O or C neighbours. A bond is listed as broken or made only if their distance also changes by over 0.5 Å, and a metal's contacts with metals, Si or Ge aren't listed.", "this_charge's_mean_energy_over_the_stablest_at_mid-gap_eV": {"r²SCAN": 0.0, "HSE06": 0.0}, "mean_barrier_eV": {"r²SCAN": 1.77, "r²SCAN+rVV10": 1.81, "PBEsol": 2.02, "HSE06": 1.81, "DD-PBE0": 2.04}, "methods_spread_percent_of_r²SCAN's": 15, "methods_agree_on_the_cells'_order": false, "rates": {"about": "log₁₀ of the rate a second of such a move, from each method's mean barrier, with an assumed prefactor of 10¹³ a second, no field, and the film and the charge unchanged. An error of 0.2 eV is 1.5 powers of ten at 400 °C.", "100 °C": {"r²SCAN": -10.9, "r²SCAN+rVV10": -11.4, "PBEsol": -14.3, "HSE06": -11.4, "DD-PBE0": -14.6, "r²SCAN's_slowest_and_fastest_cells": [-14.7, -7.0]}, "400 °C": {"r²SCAN": -0.3, "r²SCAN+rVV10": -0.6, "PBEsol": -2.1, "HSE06": -0.6, "DD-PBE0": -2.3, "r²SCAN's_slowest_and_fastest_cells": [-2.4, 1.9]}}, "by_cell": {"cell 1": {"search": "5 paths that a learned potential proposed, 221 pulls (15 of them drawing together atoms of the film that had lost a bond) and 16 bands met 148 sites and 22 converged saddles, in 8,237 force calls, of which the last 3,695 gained little or nothing.", "barrier_eV": {"r²SCAN": 2.05, "r²SCAN+rVV10": 2.06, "PBEsol": 1.84, "HSE06": 2.2, "DD-PBE0": 2.6}, "r²SCAN": {"lowest_site": {"film's_bonds_changed": {"broken": {"Si–O": 1}}, "neighbours_Å": "O 1.78, O 2.06, O 2.09, O 2.11, O 2.20", "guest's_Bader_charge_e": 2.01, "cell's_moment_μB": 1.0, "guest's_Hirshfeld_moment_μB": 0.94, "highest_filled_level": {"over_the_film's_valence_edge_eV": 1.6, "share_on_the_guest": 0.81}, "lowest_empty_level": {"over_the_film's_valence_edge_eV": 3.1, "share_on_the_guest": 0.77}, "film's_strain_energy_eV": 8.64, "atoms_within_3.6_Å_of_the_guest_xyz": "O -0.72 -1.58 -0.37; O -0.87 1.63 -0.91; O 1.36 0.63 -1.45; O 0.99 1.74 0.66; O -0.56 0.44 2.08; Si 0.83 2.32 -1.04; Si 0.20 1.95 2.08; Si -1.10 -3.03 -1.06; Si -2.13 1.87 -1.95; Si -1.93 -0.14 2.87; Si 2.34 -0.05 -2.60; O -3.08 -0.10 1.75"}, "highest_top": {"distance_from_the_lowest_site_Å": 0.8, "film's_bonds_changed_since_then": {"broken": {"Si–O": 1}}, "neighbours_Å": "O 1.79, O 1.81, Si 2.47, O 2.50, O 2.70", "guest's_Bader_charge_e": 1.87, "cell's_moment_μB": 1.0, "guest's_Hirshfeld_moment_μB": 0.72, "highest_filled_level": {"over_the_film's_valence_edge_eV": 1.62, "share_on_the_guest": 0.65}, "lowest_empty_level": {"over_the_film's_valence_edge_eV": 2.45, "share_on_the_guest": 0.5}, "film's_strain_energy_eV": 9.97, "atoms_within_3.6_Å_of_the_guest_xyz": "O -1.16 -1.31 -0.36; O 1.40 0.20 -1.14; Si -0.54 2.31 -0.70; O -1.12 0.83 2.08; O 0.19 2.58 0.75; Si -0.53 2.39 2.22; Si 1.96 0.05 -2.67; Si -1.54 -2.71 -1.15"}, "hops": [{"top_eV": 2.05, "neighbours_at_the_top_Å": "O 1.79, O 1.81, Si 2.47, O 2.50, O 2.70", "next_site_eV": 0.91, "neighbours_there_Å": "O 1.77, O 2.07, O 2.27, Si 2.40", "guest_moves_Å": 1.0, "film's_largest_move_Å": 1.3, "lesser_sites_passed": 1}, {"top_eV": 1.84, "neighbours_at_the_top_Å": "O 2.06, O 2.23, O 2.40, O 2.48", "next_site_eV": 1.27, "neighbours_there_Å": "O 2.15, O 2.19, O 2.27, O 2.32", "guest_moves_Å": 3.4, "film's_largest_move_Å": 1.2, "lesser_sites_passed": 4}, {"top_eV": 1.72, "neighbours_at_the_top_Å": "O 2.25, O 2.41, O 2.53", "next_site_eV": 0.99, "neighbours_there_Å": "O 2.24, O 2.37, O 2.37", "guest_moves_Å": 3.3, "film's_largest_move_Å": 0.5}, {"top_eV": 1.55, "neighbours_at_the_top_Å": "O 2.19, O 2.26", "next_site_eV": 1.0, "neighbours_there_Å": "O 2.19, O 2.28, O 2.34, O 2.40", "guest_moves_Å": 3.4, "film's_largest_move_Å": 0.7}, {"top_eV": 1.3, "neighbours_at_the_top_Å": "O 2.16, O 2.37, O 2.40, O 2.53", "next_site_eV": 0.83, "neighbours_there_Å": "O 2.25, O 2.26, O 2.30, O 2.31", "guest_moves_Å": 4.5, "film's_largest_move_Å": 0.5, "lesser_sites_passed": 8}, {"top_eV": 1.44, "top_is": "a site with next to no barrier beside it", "neighbours_at_the_top_Å": "O 2.24, O 2.36, O 2.62, O 2.81", "next_site_eV": 1.44, "neighbours_there_Å": "O 2.24, O 2.36, O 2.62, O 2.81", "guest_moves_Å": 3.7, "film's_largest_move_Å": 0.4, "lesser_sites_passed": 1}], "film's_bonds_changed_at_the_end": {"made": {"Si–O": 1}}, "lasting_change_in_the_film_eV": 0.0}}, "cell 2": {"search": "212 pulls and 12 bands met 136 sites and 13 converged saddles, in 7,200 force calls, of which the last 4,216 gained little or nothing.", "barrier_eV": {"r²SCAN": 1.48, "r²SCAN+rVV10": 1.55, "PBEsol": 2.19, "HSE06": 1.43, "DD-PBE0": 1.49}, "r²SCAN": {"lowest_site": {"film's_bonds_changed": {"broken": {"Si–O": 1}}, "neighbours_Å": "O 1.80, O 2.09, O 2.13, O 2.17, O 2.22, O 2.22", "guest's_Bader_charge_e": 2.0, "cell's_moment_μB": 1.0, "guest's_Hirshfeld_moment_μB": 0.9, "highest_filled_level": {"over_the_film's_valence_edge_eV": 1.7, "share_on_the_guest": 0.79}, "lowest_empty_level": {"over_the_film's_valence_edge_eV": 3.39, "share_on_the_guest": 0.76}, "film's_strain_energy_eV": 9.11, "atoms_within_3.6_Å_of_the_guest_xyz": "O 1.10 1.37 -0.42; O -2.01 0.57 -0.09; O -1.13 -1.38 1.16; O -0.54 0.95 1.87; O -0.03 -1.52 -1.62; O 1.31 -1.55 0.90; Si -2.11 0.13 1.69; Si 0.07 -2.32 1.71; Si -2.88 -0.01 -1.37; Si 2.01 2.48 0.37; Si 0.99 -1.02 -2.89; Si 0.72 1.42 2.84; O 0.43 0.46 -3.20; Si -1.43 -2.47 -1.82; O -2.68 -1.62 -1.30; O 1.69 2.32 1.95; O -2.19 0.57 -2.71; Si 2.95 -1.88 0.86"}, "highest_top": {"distance_from_the_lowest_site_Å": 11.3, "film's_bonds_changed_since_then": {"made": {"Si–O": 1}}, "neighbours_Å": "O 2.23, O 2.33, O 2.80", "guest's_Bader_charge_e": 0.97, "cell's_moment_μB": 3.0, "guest's_Hirshfeld_moment_μB": 2.68, "highest_filled_level": {"over_the_film's_valence_edge_eV": 3.22, "share_on_the_guest": 0.83}, "lowest_empty_level": {"over_the_film's_valence_edge_eV": 4.28, "share_on_the_guest": 0.7}, "film's_strain_energy_eV": 0.56, "atoms_within_3.6_Å_of_the_guest_xyz": "O 1.83 1.09 -0.68; O 1.82 -1.41 -0.35; O 0.39 2.72 0.57; O -0.07 -0.89 -2.76; Si 2.64 -0.23 -1.20; Si 1.51 2.69 -0.61; O 0.68 1.56 2.82; Si 2.15 -2.77 0.59"}, "hops": [{"top_eV": 1.41, "top_is": "the highest point of a pull or a band, as no saddle converged", "neighbours_at_the_top_Å": "O 1.78, O 2.00, O 2.18, O 2.45, O 2.72, O 2.74, O 2.77", "next_site_eV": 0.83, "neighbours_there_Å": "O 1.80, O 1.96, O 2.00, O 2.16", "guest_moves_Å": 2.4, "film's_largest_move_Å": 0.7, "lesser_sites_passed": 1}, {"top_eV": 1.4, "top_is": "the highest point of a pull or a band, as no saddle converged", "neighbours_at_the_top_Å": "O 1.81, O 1.83, O 2.16, O 2.25", "next_site_eV": 0.9, "neighbours_there_Å": "O 1.78, O 2.21, O 2.28, Si 2.50", "guest_moves_Å": 1.5, "film's_largest_move_Å": 1.9}, {"top_eV": 1.04, "neighbours_at_the_top_Å": "O 2.23, O 2.28, O 2.46, O 2.57", "next_site_eV": 0.8, "neighbours_there_Å": "O 2.19, O 2.24, O 2.26, O 2.31", "guest_moves_Å": 2.0, "film's_largest_move_Å": 1.0, "lesser_sites_passed": 3}, {"top_eV": 1.35, "top_is": "the highest point of a pull or a band, as no saddle converged", "neighbours_at_the_top_Å": "O 2.17, O 2.29, O 2.40, O 2.60", "next_site_eV": 0.71, "neighbours_there_Å": "O 2.25, O 2.32, O 2.41, O 2.59, O 2.62, O 2.71", "guest_moves_Å": 5.2, "film's_largest_move_Å": 0.5, "lesser_sites_passed": 2}, {"top_eV": 1.07, "neighbours_at_the_top_Å": "O 2.15, O 2.19, O 2.54, O 2.81, O 2.83", "next_site_eV": 0.89, "neighbours_there_Å": "O 2.21, O 2.24, O 2.27, O 2.37, O 2.55", "guest_moves_Å": 2.7, "film's_largest_move_Å": 0.4, "lesser_sites_passed": 2}, {"top_eV": 1.48, "neighbours_at_the_top_Å": "O 2.23, O 2.33, O 2.80", "next_site_eV": 1.18, "neighbours_there_Å": "O 2.22, O 2.24, O 2.43, O 2.44", "guest_moves_Å": 3.6, "film's_largest_move_Å": 0.2, "lesser_sites_passed": 1}], "film's_bonds_changed_at_the_end": {"made": {"Si–O": 1}}, "lasting_change_in_the_film_eV": 0.0}}}, "doubts": ["Some of these results are doubtful; see the notes after them."], "notes_on_the_results": {"doubts": ["In cell 1 the single points put the barrier far from the search's own, so an electronic state probably differs.", "At the highest top in cell 2, the state in r²SCAN, r²SCAN+rVV10, PBEsol, HSE06 and DD-PBE0 has a moment of about 3 μB, but the structure was found with 1.", "In cell 2 the single points put the barrier far from the search's own, so an electronic state probably differs."]}, "run_times": ["further relaxations at one charge, in r²SCAN at the searches' cutoff, in our DFT code, 2 runs (109 atoms): 150 to 188 s each on one H100.", "a stretch of the search for hops, in r²SCAN at the searches' cutoff, in our DFT code, 3 runs (109 atoms): 1,582 to 3,066 s each on one H100.", "searches for saddles and their ends with a learned potential, and not DFT, 2 runs (109 atoms): 401 to 453 s each on one shared H100.", "saddles from proposed paths, in r²SCAN at the searches' cutoff, in our DFT code (109 atoms): 375 s on one H100.", "bands that could complete a lower chain, in r²SCAN at the searches' cutoff, in our DFT code, 2 runs (109 atoms): 61 to 232 s each on one H100.", "single points in r²SCAN, with the search for lower states, in our DFT code, 6 runs (108 to 109 atoms): 793 to 1,305 s each on 8 vCPUs (AMD EPYC 9755).", "single points in r²SCAN, then r²SCAN+rVV10, then PBEsol, with the search for lower states, in our DFT code, 5 runs (109 atoms): 241 to 426 s each on 8 vCPUs (AMD EPYC 9755).", "single points in HSE06, then DD-PBE0, with the search for lower states, in our DFT code, 5 runs (109 atoms): 33 to 48 s each on one H100.", "relaxations of the film with the guest taken out, in r²SCAN at the searches' cutoff, in our DFT code, 2 runs (108 atoms): 179 to 279 s each on 4 vCPUs (AMD EPYC 9755)."]}